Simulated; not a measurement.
{"formula": "HfO2", "space_group": "Pca2_1", "property": "point defect", "of": {"defect": "C on O's site", "site": ["O", "4a", 0.2321, 0.9611, 0.7499]}, "method": {"name": "HSE06 supercell at one k-point, with the atoms relaxed from where r²SCAN left them after a search in PBEsol, and corrected for its size, with r²SCAN's changes of energy in a larger supercell of 192 atoms", "program": "VASP 6.6.1, with our DFT code for the band gap and the permittivities, and pydefect 0.10.1 for the correction", "known_error": "Only two deep acceptors' levels were checked, which were 0.06 and 0.13 eV deeper than measured; those tests had no larger supercell and no relaxation in the hybrid."}, "notes": ["The remaining notes are on the crystal's structure and ground state.", "The gap in r²SCAN is typically 20 to 30% too narrow, by our tests."], "caution": "Some of these results are doubtful; see the notes after them.", "structure": {"cell": {"a": 5.247, "b": 5.031, "c": 5.06}, "sites": [["Hf", "4a", 0.0325, 0.233, 0], ["O", "4a", 0.133, 0.43, 0.3602], ["O", "4a", 0.2321, 0.9611, 0.7499]], "relaxed_in": "r²SCAN", "starting_structure": "a calculated one from the Materials Project"}, "values": {"host_band_gap_eV": 6.08, "stable_charges": null, "transition_levels": [{"charges": "+4/+1", "above_valence_band_eV": null, "below_conduction_band_eV": null}, {"charges": "+1/-1", "above_valence_band_eV": null, "below_conduction_band_eV": null}, {"charges": "-1/-2", "above_valence_band_eV": 3.04, "below_conduction_band_eV": 3.05}], "capture_of_a_carrier": {"charge_before": -1, "captures": "electron", "zero_phonon_line_eV": 3.05, "relaxation_energy_eV": 1.09, "mean_phonon_energy_meV": 55, "huang_rhys_factor": 19.6, "classical_barrier_to_nonradiative_capture_eV": 0.88, "emission_peak_if_radiative_eV": 1.96, "emission_width_at_300_K_eV": 0.65}}, "ground_state": {"method": "r²SCAN", "program": "our DFT code", "energy_above_hull_meV_per_atom": 20, "magnetic_order": "none"}, "notes_on_the_results": {"notes": ["Charges from +4 to −2 were calculated, in a supercell of 96 atoms whose images lie 10.5 Å apart. There, at one mean-value k-point, away from Γ, VASP relaxed 98 defect structures with PBEsol, and then, with r²SCAN, the best at each charge that the defect held. A relaxation stops, often at its first step in the second functional, once it is predicted to gain under 4 meV more in the first or 8 meV in the second, and that gain is counted. One that runs out of steps may have up to 50 meV left. The size correction (after Kumagai and Oba) uses a static permittivity of 19 to 24 by axis. Each of two sites of O had its own search through the charges. The numbers here are for the site O2, on which the defect costs least in r²SCAN, to within 0.05 eV, at a charge of +1.", "VASP then relaxed the perfect cell and eight of the defect's structures in HSE06, on the same lattice. The perfect cell's atoms moved by up to 0.01 Å, which gained 0.02 eV, and the defect's structures were given the same moves beforehand. The valence-band top is the perfect cell's highest level, moved by r²SCAN's step from its k-point to the true top, and the gap of 6.1 eV is HSE06's by our DFT code. These values leave out spin–orbit coupling, which narrows the ground state's gap by 0.05 eV.", "The study in r²SCAN has these doubts. The closed shell at a charge of +2 came out unstable beside a stable open one, from whose structure it wasn't started. So a lower form or spin of it may have been missed, and its energy and levels aren't settled. The closed shell at a charge of 0 came out unstable beside a stable open one, from whose structure it wasn't started. So a lower form or spin of it may have been missed, and its energy and levels aren't settled. That charge may be the lowest in mid-gap, so the energy there isn't settled. The hybrid started only from its structures, so a level beside a charge of +2 and 0 isn't settled here either.", "With r²SCAN, VASP also relaxed the states that are stable or nearly so in a larger supercell, of 192 atoms whose images lie 14.3 Å apart, and corrected them likewise. That changed their energies by +0.13 eV at +4, +0.12 eV at +3, +0.07 eV at +2, +0.04 eV at +1, −0.02 eV at 0, −0.02 eV at −1 and −0.01 eV at −2. HSE06 wasn't run in that cell, and its energies at those charges are given the same changes.", "As the Fermi level rises through the gap, the defect's charge seems to go from +4 to +1, then −1, then −2. (+4/+1) isn't settled, and came out 2.88 eV above the valence-band top and 3.20 eV below the conduction-band bottom. It takes more than one electron at once (negative U), and there the charge +3 lies 0.50 eV higher and +2 lies 0.11 eV higher. (+1/−1) isn't settled, and came out 3.03 eV above the valence-band top and 3.06 eV below the conduction-band bottom. It takes more than one electron at once (negative U), and there the charge 0 lies 0.18 eV higher. (−1/−2) lies 3.04 eV above the valence-band top and 3.05 eV below the conduction-band bottom.", "Counting from the valence-band top, the study from r²SCAN's energies, in the same gap, has (+4/+1) at 2.68 eV; (+1/−1) at 2.90 eV; (−1/−2) at 3.07 eV. Not all of that study's levels are settled.", "At a charge of −2, it has 4 Hf at 2.07 to 2.13 Å and 3 O at 2.62 to 2.65 Å, where O had 4 Hf at 2.12 to 2.25 Å and 3 O at 2.53 Å. At a charge of −1, with one unpaired electron and 50% of the atoms' spin on one C, it has 4 Hf at 2.13 to 2.21 Å and 3 O at 2.53 to 2.67 Å, where O had 4 Hf at 2.12 to 2.25 Å and 3 O at 2.53 Å. At a charge of +1, with one unpaired electron and 50% of the atoms' spin on one C, it has 2 O at 1.44 to 2.55 Å and 2 Hf at 2.22 Å, where O had 4 Hf at 2.12 to 2.25 Å and 3 O at 2.53 Å (of which 2 Hf are now 2.35 to 2.51 Å away and 1 O is now 2.81 Å away), and lies 0.4 Å off the site. At a charge of +4, it has 3 O at 1.41 to 1.46 Å and 1 Hf at 2.19 Å, where O had 4 Hf at 2.12 to 2.25 Å and 3 O at 2.53 Å (of which 3 Hf are now 2.59 to 3.69 Å away and 2 O are now 3.18 to 3.64 Å away), and lies 1.4 Å off the site, and one O atom has moved 1.2 Å towards the defect's site.", "At a charge of +2 it can rearrange, but the best such structure that was found misses being stable by 0.11 eV where it comes nearest: it has 2 O at 1.47 to 1.51 Å and 2 Hf at 2.26 to 2.29 Å, where O had 4 Hf at 2.12 to 2.25 Å and 3 O at 2.53 Å (of which 2 Hf are now 2.33 to 3.34 Å away and 2 O are now 3.02 to 3.23 Å away), and lies 1.0 Å off the site.", "The defect's own relaxation in HSE06 gained 0.02 eV at +4, 0.02 eV at +3, 0.02 eV at +2, 0.01 eV at +1, 0.01 eV at 0, 0.01 eV at −1 and 0.01 eV at −2.", "At a charge of −1 the defect can capture an electron from the conduction-band bottom, which frees 3.05 eV. The atoms then move, by 2.9 amu^½ Å in mass-weighted distance, and give 1.09 eV to phonons, so the emission peaks at 1.96 eV. Of that relaxation, 0.31 eV is the correction for the cell's size, mostly for the ions' polarisation beyond it. The motion and its forces are only those within the cell. By the forces that set off that motion, the phonons' mean energy is 55 meV, and so the Huang–Rhys factor is 20. That makes the band 0.58 eV wide at half its height in the cold, and 0.65 eV at 300 K. The two states' parabolas cross 0.88 eV up, which is the classical barrier to capture without light. Any error in HSE06's gap passes into these energies. Stiff modes rule the phonons' mean energy, so the Huang–Rhys factor is a lower bound. In our one test, HSE06 put the emission of C in GaN 0.6 eV too low.", "The levels on the other site are only for information, and are from r²SCAN's energies in the first supercell, counted from HSE06's valence-band top. On O1 it costs 0.03 eV more in mid-gap, and has (+4/+3) at 2.36 eV; (+3/+2) at 2.67 eV; (+2/+1) at 2.75 eV; (+1/−1) at 2.91 eV; (−1/−2) at 3.37 eV.", "No charge more positive than +4 was calculated, though it may reach one, so a level may be missing. Only the nearest neighbours are listed, so longer bonds may be left out. An element's sites are numbered in the order in which the structure lists them.", "HSE06 often makes so wide a gap too narrow, by a few tenths of an eV or, in the widest, by over 2 eV, so levels may lie further from one edge or both than is given, and one just inside the true gap may be missed.", "The remaining notes are on the crystal's structure and ground state.", "The crystal lies 20 meV per atom above another structure of this formula, a measured one (COD 1528988) in space group P2_1/c."]}, "run_times": {"this_property": ["Our DFT code, r²SCAN single point (12 atoms, 96 k-points): 13 s on 4 vCPUs (AMD EPYC).", "Our DFT code, HSE06 single point with band energies (12 atoms, 36 k-points, bands at 10 k-points): 60 s on 16 vCPUs (AMD EPYC).", "Our DFT code, r²SCAN single point with band energies (12 atoms, 128 k-points, bands at 4 k-points): 17 s on 4 vCPUs (AMD EPYC).", "Our DFT code, r²SCAN DFPT Γ-point phonons, permittivity and Born charges with their ground state (12 atoms, 96 k-points, further k-points of its own for the field's response): 32 s on 16 vCPUs (AMD EPYC).", "pydefect, finite-size charge corrections, 113 runs: 2 to 4 s each on 4 vCPUs, summing to 4.1 min.", "Its runs, timed or not, include those on the perfect crystal, and the semilocal search for the defect's structures."]}}